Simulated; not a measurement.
{"material": "P6₃/mmc Sr(10-10) on Pm-3m ZrRu(110)", "family": "joints between two conductors", "design": {"substrate": "ZrRu", "film": "Sr", "fit": 1}, "method": "One abrupt interface between two stoichiometric slabs in vacuum, at 0 K, with the film strained to the substrate. Indices are on the axes of each space group's standard setting. Each crystal was relaxed beforehand in r²SCAN+rVV10 in VASP. The learned potential PET-MAD ranked its faces and endings, and with D3 chose the arrangement, and but for magnetic metals and some other magnets set the film's thinning and inner displacements and each slab's far face, which DFT holds as they are. r²SCAN+rVV10 in our DFT code (PAW, 480 eV, dipole correction) relaxed up to 6 Å on each side of the interface, and the same atoms of each slab alone, for up to three pairs of endings. The values are those of the pair with the highest work of separation less the cost of its two cuts, which is the potential's less what the bare slabs gain in DFT.", "check_against_measurements": {"summary": "The works were compared with published values for 30 pairs. The 6 pairs of solid elements, whose values rest on estimated surface energies, were 0.27 J/m² off (root mean square), but the 24 of a metal on a carbide, nitride or boride, mostly measured as liquid drops and then raised by 28% (the median by which the solid metals' calculated surface energies exceed their liquids' measured surface tensions), were 1.3 J/m² too high on average, and their differences hardly beat predicting none (1.15 against 1.26 J/m²). The work functions of 41 faces, nearly all of elements, were 0.31 eV off, and 0.11 eV too low on average. Works between other compounds, and the distance, are unchecked. About a fifth of the library was added after this comparison: most of its magnets, ordered alloys and semimetals, every crystal of over 24 atoms, and those with Pr, Nd or a noble gas.", "properties": {"work of separation": {"bar": "missed, with an error in a change of 1.18 J/m², against a bar of 0.45 and 1.44 for predicting no change", "least_change_taken_as_resolved": "1.45 J/m²"}, "contact potential": {"bar": "missed, with an error in a change of 0.41 eV, against a bar of 0.30 and 0.82 for predicting no change", "least_change_taken_as_resolved": "0.45 eV"}}}, "warnings": ["Nothing tests how far the two crystals would react in time, or whether this interface could be grown. Other faces, endings or oxygen contents can give very different values."], "substrate": {"formula": "ZrRu", "space_group": "Pm-3m", "lattice_lengths_A": [3.254, 3.254, 3.254], "face": "(110)", "cells_in_the_ending": 1, "outer_planes_before_relaxing": "ZrRu, ZrRu at 2.3 Å", "on_the_relaxed_bare_face": "each element's outermost atom lies at a depth of 0.0 Å for Zr and 0.2 Å for Ru", "bare_work_function_eV": 4.29}, "film": {"formula": "Sr", "space_group": "P6_3/mmc", "lattice_lengths_A": [4.275, 4.275, 7.102], "face": "(10-10)", "cells_in_the_ending": 1, "outer_planes_before_relaxing": "Sr, Sr at 1.2 Å", "note": "The lattice lengths are the unstrained crystal's, and the bare levels the strained film's.", "bare_work_function_eV": 2.65}, "fit": "4 cells of Sr(10-10) on 8 of ZrRu(110), with [2-423] along [1-13], in 119.8 Å² and 112 atoms; the film is strained by +1.6% and −2.9% in the plane and +0.5% along its normal", "values": {"work_of_separation_J_per_m2": 1.84, "shortest_distance_across_A": 2.85, "contact_potential_eV": -1.65}, "standard_errors": {}, "definitions": {"work_of_separation_J_per_m2": "The energy to part the interface into two relaxed slabs, with the film still strained.", "shortest_distance_across_A": "The shortest distance between an atom of the substrate and one of the film.", "contact_potential_eV": "The film's work function less the substrate's, on the bare faces that join."}, "search": ["the learned potential PET-MAD, with D3's dispersion, relaxed 32 placings, and has a work of separation of 1.89 J/m² for this one", "ZrRu ends, before relaxing and in one cell of its face, in ZrRu, ZrRu at 2.3 Å", "Sr ends, before relaxing and in one cell of its face, in Sr, Sr at 1.2 Å"], "other_endings": [], "bonding": "shortest distance across 2.85 Å (Sr–Ru, the film's atom first); contacts within 1.17 times their covalent radii and 0.7 Å of both atoms' shortest: Sr–Ru 10.0 per nm² at 2.85–3.72 Å, Sr–Zr 6.7 per nm² at 3.10–3.80 Å", "structure": {"cell_A": [[-9.762, -4.602, 0.0], [6.508, -9.204, 0.0], [0.0, 0.0, 38.4]], "symbols": "Zr Ru Zr Ru Zr Ru Zr Ru Zr Ru Zr Ru Zr Ru Zr Ru Zr Ru Zr Ru Zr Ru Zr Ru Zr Ru Zr Ru Zr Ru Zr Ru Zr Ru Zr Ru Zr Ru Zr Ru Zr Ru Zr Ru Zr Ru Zr Ru Zr Ru Zr Ru Zr Ru Zr Ru Zr Ru Zr Ru Zr Ru Zr Ru Zr Ru Zr Ru Zr Ru Zr Ru Zr Ru Zr Ru Zr Ru Zr Ru Sr Sr Sr Sr Sr Sr Sr Sr Sr Sr Sr Sr Sr Sr Sr Sr Sr Sr Sr Sr Sr Sr Sr Sr Sr Sr Sr Sr Sr Sr Sr Sr", "substrate_atoms": 80, "positions_from_the_learned_potential_A": [[-6.5, -4.6, 7.34], [-4.87, -2.3, 7.59], [0.01, -11.5, 9.66], [-4.88, -4.6, 9.68], [-6.51, -4.6, 12.0], [-4.88, -2.3, 12.0], [0.01, -11.48, 14.34], [-4.88, -4.62, 14.32], [-6.48, -4.61, 16.62], [-4.93, -2.33, 16.56], [-3.25, -9.2, 7.34], [-1.62, -6.91, 7.59], [-3.25, -6.9, 9.66], [-1.63, -9.21, 9.68], [-3.25, -9.2, 12.0], [-1.63, -6.9, 12.0], [-3.26, -6.94, 14.31], [-1.63, -9.18, 14.31], [-3.27, -9.25, 16.59], [-1.58, -6.92, 16.53], [-3.25, -4.6, 7.34], [-1.62, -2.3, 7.59], [-3.25, -2.3, 9.66], [-1.63, -4.6, 9.68], [-3.25, -4.6, 12.0], [-1.63, -2.3, 12.0], [-3.26, -2.3, 14.35], [-1.63, -4.6, 14.3], [-3.22, -4.73, 16.53], [-1.68, -2.28, 16.53], [0.01, -9.2, 7.34], [1.63, -6.91, 7.59], [0.01, -6.9, 9.66], [1.63, -9.21, 9.68], [0.0, -9.2, 12.0], [1.63, -6.9, 12.0], [0.0, -6.91, 14.35], [1.62, -9.2, 14.35], [-0.0, -9.14, 16.71], [1.68, -6.88, 16.56], [0.01, -4.6, 7.34], [-8.13, -6.91, 7.59], [0.01, -2.3, 9.66], [1.63, -4.6, 9.68], [-0.0, -4.6, 12.0], [1.63, -2.3, 12.0], [-0.0, -2.26, 14.3], [1.63, -4.59, 14.32], [-0.03, -4.47, 16.52], [1.6, -2.27, 16.56], [-9.76, -4.6, 7.34], [-1.62, -11.51, 7.59], [-3.25, -11.5, 9.66], [-8.14, -4.6, 9.68], [0.0, 0.0, 12.0], [-1.63, -11.5, 12.0], [-3.26, -11.5, 14.27], [-8.14, -4.61, 14.3], [-3.24, -13.77, 16.59], [-1.64, -11.5, 16.41], [3.26, -9.2, 7.34], [-4.87, -11.51, 7.59], [3.26, -6.9, 9.66], [4.88, -9.21, 9.68], [3.25, -9.2, 12.0], [4.88, -6.9, 12.0], [3.24, -6.93, 14.34], [4.88, -9.22, 14.31], [3.26, -9.28, 16.71], [-4.86, -11.51, 16.41], [-6.5, -9.2, 7.34], [-4.87, -6.91, 7.59], [-6.5, -6.9, 9.66], [-4.88, -9.21, 9.68], [-6.51, -9.2, 12.0], [-4.88, -6.9, 12.0], [-6.51, -6.9, 14.34], [-4.88, -9.19, 14.3], [3.23, -4.59, 16.62], [-4.86, -6.93, 16.57], [-0.43, -8.6, 31.06], [-1.65, -4.57, 29.84], [1.6, -9.17, 27.4], [0.38, -5.15, 26.14], [-0.43, -8.6, 23.66], [-1.66, -4.57, 22.58], [1.59, -9.19, 20.07], [0.48, -5.81, 19.23], [-4.5, -7.45, 31.06], [-5.72, -3.42, 29.84], [-2.46, -8.02, 27.4], [-3.69, -3.99, 26.14], [-4.5, -7.45, 23.66], [-5.77, -3.45, 22.68], [-2.8, -7.52, 19.43], [-3.81, -3.39, 19.24], [3.64, -9.75, 31.06], [2.41, -5.72, 29.84], [-0.84, -1.11, 27.4], [4.45, -6.3, 26.14], [3.63, -9.75, 23.66], [2.45, -5.69, 22.67], [-0.53, -1.67, 19.44], [4.46, -6.72, 19.17], [1.2, -1.7, 31.06], [-3.28, -11.48, 29.84], [-6.53, -6.87, 27.4], [-1.25, -12.05, 26.14], [1.19, -1.69, 23.66], [-3.28, -11.47, 22.65], [-6.54, -6.9, 19.37], [-1.29, -11.69, 19.17]], "relaxed_positions_A": [[-6.5, -4.6, 7.34], [-4.87, -2.3, 7.59], [0.01, -11.5, 9.66], [-4.88, -4.6, 9.68], [-6.51, -4.6, 12.0], [-4.88, -2.3, 12.0], [0.02, -11.49, 14.32], [-4.88, -4.62, 14.29], [-6.47, -4.61, 16.62], [-4.92, -2.33, 16.52], [-3.25, -9.2, 7.34], [-1.62, -6.91, 7.59], [-3.25, -6.9, 9.66], [-1.63, -9.21, 9.68], [-3.25, -9.2, 12.0], [-1.63, -6.9, 12.0], [-3.26, -6.93, 14.3], [-1.62, -9.19, 14.29], [-3.27, -9.24, 16.58], [-1.59, -6.92, 16.5], [-3.25, -4.6, 7.34], [-1.62, -2.3, 7.59], [-3.25, -2.3, 9.66], [-1.63, -4.6, 9.68], [-3.25, -4.6, 12.0], [-1.63, -2.3, 12.0], [-3.26, -2.29, 14.33], [-1.63, -4.6, 14.27], [-3.22, -4.7, 16.53], [-1.66, -2.28, 16.5], [0.01, -9.2, 7.34], [1.63, -6.91, 7.59], [0.01, -6.9, 9.66], [1.63, -9.21, 9.68], [0.0, -9.2, 12.0], [1.63, -6.9, 12.0], [0.0, -6.91, 14.33], [1.63, -9.2, 14.32], [0.0, -9.15, 16.68], [1.66, -6.88, 16.53], [0.01, -4.6, 7.34], [-8.13, -6.91, 7.59], [0.01, -2.3, 9.66], [1.63, -4.6, 9.68], [0.0, -4.6, 12.0], [1.63, -2.3, 12.0], [0.0, -2.27, 14.29], [1.63, -4.59, 14.29], [-0.03, -4.5, 16.52], [1.6, -2.27, 16.54], [-9.76, -4.6, 7.34], [-1.62, -11.51, 7.59], [-3.25, -11.5, 9.66], [-8.14, -4.6, 9.68], [0.0, 0.0, 12.0], [-1.63, -11.5, 12.0], [-3.26, -11.5, 14.26], [-8.12, -4.61, 14.28], [-3.24, -13.78, 16.58], [-1.64, -11.51, 16.38], [3.26, -9.2, 7.34], [-4.87, -11.51, 7.59], [3.26, -6.9, 9.66], [4.88, -9.21, 9.68], [3.25, -9.2, 12.0], [4.88, -6.9, 12.0], [3.24, -6.92, 14.32], [4.87, -9.22, 14.29], [3.25, -9.26, 16.68], [-4.87, -11.5, 16.39], [-6.5, -9.2, 7.34], [-4.87, -6.91, 7.59], [-6.5, -6.9, 9.66], [-4.88, -9.21, 9.68], [-6.51, -9.2, 12.0], [-4.88, -6.9, 12.0], [-6.51, -6.9, 14.32], [-4.89, -9.2, 14.29], [3.22, -4.59, 16.62], [-4.86, -6.93, 16.54], [-0.43, -8.6, 31.15], [-1.65, -4.57, 29.93], [1.6, -9.17, 27.49], [0.38, -5.14, 26.23], [-0.44, -8.6, 23.75], [-1.66, -4.57, 22.66], [1.59, -9.2, 20.1], [0.51, -5.78, 19.29], [-4.5, -7.45, 31.15], [-5.72, -3.42, 29.93], [-2.47, -8.02, 27.49], [-3.69, -3.99, 26.23], [-4.5, -7.44, 23.75], [-5.76, -3.49, 22.73], [-2.79, -7.51, 19.48], [-3.84, -3.42, 19.29], [3.64, -9.75, 31.15], [2.41, -5.72, 29.93], [-0.84, -1.11, 27.49], [4.45, -6.29, 26.23], [3.63, -9.75, 23.75], [2.45, -5.66, 22.73], [-0.53, -1.69, 19.48], [4.48, -6.7, 19.2], [1.19, -1.7, 31.15], [-3.28, -11.47, 29.93], [-6.53, -6.87, 27.49], [-1.25, -12.05, 26.23], [1.19, -1.69, 23.75], [-3.28, -11.47, 22.71], [-6.54, -6.9, 19.44], [-1.3, -11.71, 19.2]], "largest_force_eV_per_A": 0.013}, "run_times": ["structure search with the learned potential PET-MAD and D3 (112 atoms): 116 s on 16 vCPUs (AMD EPYC).", "r²SCAN+rVV10 relaxation of a slab in our DFT code, 2 runs (80 to 112 atoms): 340 to 366 s each on 16 vCPUs (Intel Xeon).", "r²SCAN+rVV10 single point of a slab in our DFT code (112 atoms): 225 s on 60 vCPUs (Intel Xeon).", "r²SCAN+rVV10 single point of a slab in our DFT code (80 atoms): 172 s on 16 vCPUs (Intel Xeon).", "r²SCAN+rVV10 relaxation of a slab in our DFT code (32 atoms): 78 s on 16 vCPUs (Intel Xeon).", "r²SCAN+rVV10 single point of a slab in our DFT code (32 atoms): 117 s on 16 vCPUs (Intel Xeon)."]}